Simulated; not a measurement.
{"formula": "Ca2Pt3CuGe4", "space_group": "P-4m2", "property": "Bader charges", "method": {"name": "r²SCAN, with Bader's analysis of the density", "program": "our DFT code", "known_error": "In our tests on over 100 crystals, our DFT code's and VASP's mean charges of an element differed by 0.01 e in the median, and by about 0.3 e at most, in perchlorates, where our DFT code's match a calculation with all the electrons."}, "notes": ["Sites are numbered by element in the order of the structure's list, and are given only where an element's atoms differ by 0.05 e or more.", "A Bader charge is not an oxidation state: in a salt it's usually smaller, and in an alloy it also counts how the atoms share the space.", "Our own script averages the atoms' charges, and gives any maximum of the density on a bond between two like atoms of a non-metal or metalloid to those atoms.", "Electrons between the atoms, as in an electride, count as an atom's unless the density has a maximum there.", "The values leave out spin–orbit coupling."], "structure": {"cell": {"a": 4.276, "c": 10.123}, "sites": [["Ca", "2g", 0, 0.5, 0.2479], ["Pt", "1a", 0, 0, 0], ["Pt", "2g", 0, 0.5, 0.6283], ["Cu", "1b", 0.5, 0.5, 0], ["Ge", "1c", 0.5, 0.5, 0.5], ["Ge", "1d", 0, 0, 0.5], ["Ge", "2g", 0, 0.5, 0.8722]], "relaxed_in": "r²SCAN", "starting_structure": "a calculated one from the Alexandria database"}, "values": {"mean_charges_e": {"Ca": 1.45, "Pt": -1.23, "Cu": -0.05, "Ge": 0.21}, "charges_of_unlike_sites_e": {"Pt1": -1.07, "Pt2": -1.31, "Ge1": 0.4, "Ge2": 0.39, "Ge3": 0.03}, "mean_basin_volumes_Å3": {"Ca": 13.6, "Pt": 24.9, "Cu": 15.2, "Ge": 17.0}}, "ground_state": {"method": "r²SCAN", "program": "our DFT code", "energy_above_hull_meV_per_atom": 12, "magnetic_order": "none"}, "run_times": {"this_property": ["Our DFT code, r²SCAN single point with Bader charges (10 atoms, 486 k-points): 42 s on 4 vCPUs (AMD EPYC)."]}}